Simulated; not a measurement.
{"formula": "NiSbAs", "space_group": "Pmn2_1", "property": "relaxed structure and formation energy", "method": {"name": "r²SCAN", "program": "dft", "known_error": "On compounds other than oxides and halides in our tests, it missed measured formation enthalpies by 0.06 eV per atom and volumes by 1.6% on average. Its competing phases and elements may have used any of our builds. Put on one zero, their energies agreed within 0.13 meV per atom in nine of ten, but about one magnetic run in fifty ended in another state."}, "notes": ["A learned potential took the relaxation's first steps, and DFT finished it. No distortion of lower symmetry was looked for, except any that an order of spins or orbitals brings, so the crystal may be unstable against one.", "The values with spin–orbit coupling rest on a further run, with no atom moved. All the others leave it out.", "The hull is built from a list of measured and predicted phases of these elements, in the same method. Most of those were relaxed by a learned potential and then loosely by DFT, which in a few left the potential's cell as it was.", "In our tests the cohesive energies of 22 transition metals missed by 0.4 eV per atom on average, and a compound carries its elements' errors in proportion.", "The states at the Fermi level are averaged over about 0.1 eV.", "Our list of phases has no other structure of this formula, so none was compared."], "structure": {"cell": {"a": 3.729, "b": 4.943, "c": 6.056}, "sites": [["Ni", "2a", 0, 0.2251, 0], ["Sb", "2a", 0, 0.4609, 0.3696], ["As", "2a", 0, 0.0344, 0.6411]], "relaxed_in": "r²SCAN", "before_relaxation": {"source": "a calculated one, made by putting other elements into a structure from the Materials Project or the Crystallography Open Database and relaxing it with the learned potential PET-OMat", "space_group": "Pmn2_1", "cell": {"a": 3.742, "b": 4.959, "c": 6.13}, "sites": [["Ni", "2a", 0, 0.2234, 0], ["Sb", "2a", 0, 0.4603, 0.3681], ["As", "2a", 0, 0.0338, 0.6423]]}}, "values": {"formation_energy_eV_per_atom": -0.225, "energy_above_hull_meV_per_atom": 11, "cohesive_energy_eV_per_atom": 3.58, "band_gap_eV": 0.0, "states_at_fermi_level_per_eV_per_atom": 0.43, "unenhanced_sommerfeld_coefficient_mJ_per_K2_per_mol_of_atoms": 1.02, "density_g_per_cm3": 7.6, "volume_Å3_per_atom": 18.6, "magnetic_order": "none", "formation_energy_with_spin_orbit_eV_per_atom": -0.223, "band_gap_with_spin_orbit_eV": 0.0, "states_at_fermi_level_with_spin_orbit_per_eV_per_atom": 0.43, "dimensions_of_bonding": 3, "is_polar": true, "nearest_neighbours_Å": {"Ni–As": 2.37, "Ni–Sb": 2.52}, "neighbours": {"Ni": "3 As (1 at 2.37 and 2 at 2.42 Å) and 3 Sb (1 at 2.52 and 2 at 2.55 Å)", "Sb": "3 Ni (1 at 2.52 and 2 at 2.55 Å) and 1 As at 2.67 Å [3 more As at 3.28 to 3.37 Å]", "As": "3 Ni (1 at 2.37 and 2 at 2.42 Å) and 1 Sb at 2.67 Å [AsNi₃Sb tetrahedron, angles 101 to 122°]"}, "shortest_distances_of_other_pairs_Å": {"Sb–Sb": 3.58, "Ni–Ni": 3.73}, "lowest_mixture_of_other_formulas": [{"formula": "NiAs2", "space_group": "Pnnm", "share_of_atoms": 0.5, "formation_energy_eV_per_atom": -0.28, "structure_is_from": "the Materials Project"}, {"formula": "NiSb2", "space_group": "Pnnm", "share_of_atoms": 0.5, "formation_energy_eV_per_atom": -0.193, "structure_is_from": "the Materials Project"}], "energy_above_that_mixture_meV_per_atom": 11}, "notes_on_the_results": {"notes": ["Through its 3 As, Ni shares corners with 6 Ni (Ni–As–Ni 101 to 122°). That count leaves out Sb.", "The formation energy is relative to ferromagnetic fcc Ni, rhombohedral Sb and black As (not its usual form).", "The relaxed crystal is itself among the listed phases, one from Alexandria.", "No lower state came from starting with parallel or opposed spins."]}, "run_times": {"relaxation_and_ground_state": ["r²SCAN single point, 11 runs: from 10 s (6 atoms, 72 k-points, spin-polarised) to 35 s (12 atoms, 150 k-points, spin-polarised, light settings) on 4 vCPUs (AMD EPYC), summing to 3.3 min.", "r²SCAN single point, 2 runs (12 atoms, 144 k-points, spin-polarised, light settings): 12 to 13 s each on 16 vCPUs (AMD EPYC).", "r²SCAN relaxation (6 atoms, 320 k-points, 6 steps): 24 s on 4 vCPUs (AMD EPYC).", "r²SCAN relaxation (6 atoms, 756 k-points, 5 steps): 16 s on 16 vCPUs (AMD EPYC).", "r²SCAN single point with band energies (6 atoms, 400 k-points, bands at 338 k-points): 13 s on 16 vCPUs (AMD EPYC).", "r²SCAN single point with density of states (6 atoms, 192 k-points, 1,536-point k-mesh for the density of states): 25 s on 4 vCPUs (AMD EPYC).", "r²SCAN+SOC single point with density of states (6 atoms, 192 k-points, 1,536-point k-mesh for the density of states): 28 s on 16 vCPUs (AMD EPYC).", "Together these used 38 vCPU-minutes."]}}